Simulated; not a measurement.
{"formula": "BaYAgF6", "space_group": "P-31c", "property": "effective masses", "method": {"name": "r²SCAN without spin–orbit coupling or phonons, as the bare bands' conductivity masses, averaged over each edge's carriers at 300 K", "program": "The DFT code and BoltzTraP2 26.3.1", "known_error": "We have no test on bands as narrow as its holes', whose masses depend strongly on the functional, and whose real carriers often hop as small polarons, while in our tests the electrons' masses of 12 semiconductors were 8% off HSE06's."}, "notes": ["A carrier's mass is the harmonic mean over directions.", "The distance to the next band is the least at one k-point, among the states within 0.1 eV of the edge.", "A density-of-states mass gives the effective density of states at 300 K, and can lie under the conductivity mass where a band isn't parabolic.", "Spin–orbit coupling splits a degenerate valence top, and can make the holes' density-of-states mass lighter.", "Values are capped at 50 mₑ. A heavier mass is only rough, and the interpolation's noise can make it far too light.", "The remaining notes are on the crystal's structure and ground state.", "r²SCAN puts Cu's and Ag's filled d levels too high, so such a compound's gap is typically 1 to 2 eV too narrow, and can close."], "values": {"electron_mass_mₑ": 0.65, "electron_masses_by_direction_mₑ": {"in the ab plane": 0.63, "along c": 0.68}, "electron_density_of_states_mass_mₑ": 0.64, "effective_density_of_conduction_states_at_300_K_per_cm3": 1.3e+19, "conduction_bottom_at": "Γ", "distance_to_the_next_conduction_band_eV": 0.77, "hole_mass_mₑ": "over 50", "hole_density_of_states_mass_mₑ": 43, "effective_density_of_valence_states_at_300_K_per_cm3": 7.1e+21, "valence_top_at": "Γ", "distance_to_the_next_valence_band_eV": 0.0}, "structure": {"cell": {"a": 6.034, "c": 11.057}, "sites": [["Ag", "2c", "1/3", "2/3", 0.25], ["Ba", "2b", 0, 0, 0], ["Y", "2d", "2/3", "1/3", 0.25], ["F", "12i", 0.0359, 0.3664, 0.6393]], "relaxed_in": "r²SCAN", "starting_structure": "a calculated one from the Alexandria database"}, "ground_state": {"method": "r²SCAN", "program": "dft", "energy_above_hull_meV_per_atom": 131, "magnetic_order": "none"}, "notes_on_the_results": {"notes": ["Holes, whose edge lies at Γ: 120 mₑ in all directions. Their density-of-states mass, with all bands and valleys, is 43.1 mₑ. Two bands meet at the edge."]}, "run_times": {"this_property": ["r²SCAN single point with band energies (18 atoms, 32 k-points, bands at 28 k-points): 27 s on 4 vCPUs (AMD EPYC).", "r²SCAN single point with band energies, 4 runs (18 atoms, 32 k-points): from 8 s (bands at 54 k-points) to 36 s (bands at 320 k-points) on 16 vCPUs (AMD EPYC), summing to 78 s.", "BoltzTraP2, band interpolation and Boltzmann transport (18 atoms, 6 bands, 113 irreducible k-points): 3 s on 4 vCPUs (AMD EPYC).", "Together these used 23 vCPU-minutes."]}}